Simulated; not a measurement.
{"formula": "Sc2AgGa", "space_group": "Fm-3m", "property": "optical response and colour of a metal", "method": {"name": "r²SCAN", "program": "dft", "known_error": "In our tests on 21 metals, its reflectance near 633 nm missed the measured one by 4 percentage points in the median, but by 19 to 28 in copper, TiN and AuAl₂, and in an earlier test by 38 in VN."}, "notes": ["The spectrum is that of independent particles, without local fields or spin–orbit coupling. The free electrons' damping isn't calculated, but taken as 0.1 eV. The transitions between bands are smeared by 0.1 eV, and their lifetimes, which would smooth peaks and dips, are left out.", "A reflectance is a flat surface's at normal incidence, and the colour is that of its mirror reflection in daylight. They and ε are means over polarisations. The film is free-standing and has that mean ε, and the sunlight is AM1.5G. The sphere is far smaller than the wavelength, and a value for a range is a mean over photon energy.", "r²SCAN puts the filled d bands of Ag too high, so any transitions from them begin too low, in a true metal by some tenths of an eV.", "The lowest plasmon is taken as the first energy at which ε₁ rises through zero with an ε₂ under 2, or under 5 if that zero is sharp. The strongest peak of energy loss can lie far higher. Over 8 eV ε₁ often grazes zero, so the plasmon can be many eV wide, and another zero could have counted. Its energy hasn't been tested against measurement."], "structure": {"cell": {"a": 6.771}, "sites": [["Sc", "8c", 0.25, 0.25, 0.25], ["Ag", "4a", 0, 0, 0], ["Ga", "4b", 0.5, 0.5, 0.5]], "relaxed_in": "r²SCAN", "starting_structure": "a calculated one from the Open Quantum Materials Database"}, "values": {"unscreened_plasma_energy_of_free_electrons_eV": 3.3, "lowest_plasmon_eV": 12.94, "interband_onset_eV": null, "reflectance_percent": {"450 nm": 41, "550 nm": 46, "633 nm": 47, "650 nm": 47}, "permittivity_at_633_nm": {"ε1": 2.7, "ε2": 16}, "interband_ε2": {"0.5 eV": 69, "0.75 eV": 28, "1 eV": 19, "1.25 eV": 17, "1.5 eV": 19, "2 eV": 16, "3 eV": 11, "5 eV": 7.4}, "colour_CIELAB": {"L*": 74, "a*": 0, "b*": 5, "C*": 5}, "sunlight_absorbed_by_an_opaque_piece_percent": 50, "daylight_through_a_10_nm_film_percent": 32, "absorption_of_a_small_sphere_in_water_um2_per_um3": {"400 to 700 nm": 18, "700 to 1350 nm": 7.2}, "mean_interband_ε2_from_800_to_2500_nm": 27}, "ground_state": {"method": "r²SCAN", "program": "dft", "energy_above_hull_meV_per_atom": 17, "magnetic_order": "none"}, "notes_on_the_results": {"notes": ["The mean ε₁ first rises through zero at 1.10 eV, but with an ε₂ of 20 that is too damped to count as a plasmon. The lowest zero that is sharp, or has little loss, is the plasmon at 12.94 eV.", "Up to 8 eV, the mean ε₂ of the transitions between bands has local peaks of 68 at 0.5 eV and 12 at 5.9 eV. It is already over 1 at 0.3 eV, the lowest energy that is looked at, so no onset is given. A clear window, in which it stays under 1 just above the plasmon, is looked for only where the plasmon lies under 5 eV.", "The absorption of a small sphere of it in water has no strong, clear peak between 0.5 and 5 eV, but rises to 62 μm² per μm³ by 5 eV. The sphere's plasmon needs ε₁ near −3.5 and a small ε₂."]}, "run_times": {"this_property": ["r²SCAN single point with independent-particle optics (4 atoms, 9×9×9 k-mesh, 34 empty bands, k·p interpolation between the k-points): 1.9 min on 4 vCPUs (AMD EPYC)."]}}